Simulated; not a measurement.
{"formula": "BiCr3(BO3)4", "space_group": "R32", "property": "dielectric response", "method": {"name": "r²SCAN+U (U = 1 eV on Cr) finite displacements for the vibrations and the Born charges, by forces and Berry phases, and HSE06 perturbation theory for the electronic permittivity, at 0 K, in its magnetic order", "program": "dft", "known_error": "In our tests of this method on magnetic insulators in which HSE06 gave a value, most of them with a U, the electronic permittivity was typically 5% from the measured one (12 crystals, whose mean errors reached 10%), and the static one typically 7% (15, many measured at room temperature, whose mean errors reached 21%)."}, "notes": ["Perturbation theory here doesn't take r²SCAN with spin, so the electronic permittivity is HSE06's, on the same structure.", "The indices and the reflectance, at normal incidence, hold well below the gap and above the vibrations, and the polarisability is by Clausius and Mossotti's relation. A single permittivity is a mean over directions, and the single index and the reflectance follow from the mean electronic permittivity. The principal indices are listed lowest first, and the birefringence is their spread.", "Tensors have x along a and y in the plane of a and b, and a Born tensor is that of the atom at its site's listed position, with a row for each direction of the field. An element's sites are numbered in the structure's order.", "The listed frequencies are harmonic, at Γ and transverse, with each degenerate set given once. Stability away from Γ wasn't calculated.", "The static permittivity is for a cell that keeps its shape, so it leaves out any part from a piezoelectric strain.", "The values leave out spin–orbit coupling.", "The remaining notes are on the crystal's structure and ground state.", "In our tests on oxides, the gap in r²SCAN with a U missed measured ones by 0.5 eV on average, and was about as often too wide as too narrow.", "With spin–orbit coupling a gap in r²SCAN+U is usually too narrow, so it needn't be nearer the real one than the gap without.", "r²SCAN+U can choose the wrong magnetic order, or give one to a crystal that really has none."], "values": {"static_permittivity": 11.8, "electronic_permittivity": 4.09, "ionic_permittivity": 7.69, "refractive_index": 2.02, "principal_refractive_indices": [1.959, 2.053, 2.053], "birefringence": 0.094, "reflectance_below_the_gap": 0.114, "electronic_polarisability_Å3_per_formula_unit": 23.9, "static_permittivity_tensor": [[11.2, 0, 0], [0, 11.2, 0], [0, 0, 13.0]], "electronic_permittivity_tensor": [[4.22, 0, 0], [0, 4.22, 0], [0, 0, 3.84]], "born_charges_e": [{"site": "Bi", "mean": 4.69, "tensor": [[4.6, 0, 0], [0, 4.6, 0], [0, 0, 4.86]]}, {"site": "Cr", "mean": 3.4, "tensor": [[3.26, 0, 0], [0, 3.23, 0.17], [0, 0.03, 3.72]]}, {"site": "B1", "mean": 2.63, "tensor": [[3.57, 0, 0], [0, 3.57, 0], [0, 0, 0.76]]}, {"site": "B2", "mean": 2.45, "tensor": [[2.87, 0, 0], [0, 3.61, 0.16], [0, -0.09, 0.87]]}, {"site": "O1", "mean": -2.0, "tensor": [[-2.87, 0, 0], [0, -1.61, -0.29], [0, -0.32, -1.5]]}, {"site": "O2", "mean": -2.0, "tensor": [[-3.14, 0, 0], [0, -1.33, -0.53], [0, -0.42, -1.54]]}, {"site": "O3", "mean": -2.15, "tensor": [[-2.88, 0.04, -0.32], [0.04, -1.86, -0.83], [-0.16, -0.8, -1.71]]}], "infrared_active_frequencies_cm-1": [64, 90, 134, 197, 209, 221, 236, 248, 260, 285, 309, 310, 334, 357, 403, 431, 433, 464, 471, 590, 642, 653, 675, 678, 725, 746, 987, 1205, 1227, 1291, 1313], "permittivity_that_each_adds": [0.64, 1.71, 1.07, 0.0, 0.06, 0.0, 0.18, 0.28, 0.03, 0.32, 0.35, 0.0, 0.25, 0.0, 0.08, 0.3, 0.07, 0.92, 0.32, 0.0, 0.0, 0.0, 0.26, 0.05, 0.02, 0.04, 0.0, 0.42, 0.05, 0.0, 0.28], "other_optical_frequencies_cm-1": [208, 323, 506, 633, 970, 1003, 1233], "highest_polar_longitudinal_frequency_cm-1": 1432}, "structure": {"cell": {"a": 9.535, "c": 7.522}, "sites": [["Bi", "3a", 0, 0, 0], ["Cr", "9d", 0.5562, 0, 0], ["B", "3b", 0, 0, 0.5], ["B", "9e", 0.4431, 0, 0.5], ["O", "9e", 0.5879, 0, 0.5], ["O", "9e", 0.8552, 0, 0.5], ["O", "18f", 0.03, 0.218, 0.185]], "relaxed_in": "r²SCAN+U (U = 1 eV on Cr)", "starting_structure": "a calculated one from the Alexandria database"}, "ground_state": {"method": "r²SCAN+U", "program": "dft", "energy_above_hull_meV_per_atom": 7, "magnetic_order": "ferromagnetic"}, "notes_on_the_results": {"notes": ["Of the 7.69 that the ions add to the mean permittivity, 1.71 comes from the vibration at 90 cm⁻¹ (kinetic energy 57% Bi, 22% O and 17% Cr), 1.07 from that at 134 cm⁻¹ (62% O, 21% Bi and 13% Cr) and 0.92 from that at 464 cm⁻¹ (56% O and 38% Cr). The lowest vibration that adds 0.1 or more is at 64 cm⁻¹ (42% Bi, 41% O and 14% Cr), and adds 0.64. The polar vibrations' mean frequency, weighted by what each adds and taken over inverse squares, is 130 cm⁻¹.", "The lowest optical vibration's kinetic energy is 42% Bi, 41% O and 14% Cr, and the highest one's 73% B and 27% O.", "For comparison, the crystal was relaxed again and calculated wholly in PBEsol, with a U of 2.8 eV on Cr. Its volume there is 0.4% smaller. Its gap on the k-mesh is then 2.47 eV. That gives a mean electronic permittivity of 4.87 and a static one of 12.4, with the lowest vibration at 64 cm⁻¹. That relaxation, and any run in PBEsol with phonons or Berry phases, count in this record's times, but not in its values."]}, "run_times": {"this_property": ["r²SCAN+U finite-difference Γ-point phonons with their ground state (20 atoms, 54 k-points, spin-polarised): 98 s on 16 vCPUs (AMD EPYC).", "r²SCAN+U single point with Berry-phase polarisation, 9 runs (20 atoms, 4×4×4 k-mesh, spin-polarised): 25 to 41 s each on 4 vCPUs (Intel Xeon), summing to 5.8 min.", "r²SCAN+U single point with Berry-phase polarisation, 16 runs (20 atoms, 4×4×4 k-mesh, spin-polarised): 9 to 24 s each on 16 vCPUs, summing to 5.2 min.", "HSE06 single point (20 atoms, 3×3×3 k-mesh, spin-polarised): 32 s on 16 vCPUs (Intel Xeon).", "HSE06 DFPT permittivity and Born charges with their ground state (20 atoms, 3×3×3 k-mesh, further k-points of its own for the field's response, spin-polarised): 4.1 min on 32 vCPUs (Intel Xeon).", "PBEsol+U single point, 2 runs (20 atoms, spin-polarised): 16 s (54 k-points) and 36 s (6×6×6 k-mesh) on 4 vCPUs (AMD EPYC).", "PBEsol+U relaxation (20 atoms, 54 k-points, spin-polarised, 5 steps): 26 s on 4 vCPUs (AMD EPYC).", "PBEsol+U single point with band energies, 2 runs (20 atoms, 6×6×6 k-mesh, spin-polarised): 16 s (bands at 37 k-points) and 20 s (bands at 63 k-points) on 16 vCPUs (AMD EPYC).", "PBEsol+U single point with band energies (20 atoms, 6×6×6 k-mesh, bands at 12 k-points, spin-polarised): 38 s on 4 vCPUs (AMD EPYC).", "PBEsol+U DFPT Γ-point phonons, permittivity and Born charges with their ground state (20 atoms, 100 k-points, further k-points of its own for the field's response, spin-polarised): 2.2 min on 16 vCPUs (Intel Xeon).", "Together these used 5.4 vCPU-hours."]}}